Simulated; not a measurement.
{"formula": "K2Co(C2O4)2·6H2O", "space_group": "P2_1/c", "property": "relaxed structure and formation energy", "method": {"name": "r²SCAN+U+rVV10 (U = 2.3 eV on Co)", "program": "dft", "known_error": "On molecular and organic crystals with hydrogen in our tests, none with a Hubbard U, it put 14 formation energies 0.1 eV per atom below their measured enthalpies, and made volumes 5% too small, on average. Its competing phases and elements may have used any of our builds. Put on one zero, their energies agreed within 0.13 meV per atom in nine of ten, but about one magnetic run in fifty ended in another state."}, "notes": ["The hull is built from a list of measured and predicted phases of these elements, in the same method. Most of those were relaxed by a learned potential and then loosely by DFT, which in a few left the potential's cell as it was.", "The energies of the metals with a U, and of O₂, F₂ and Cl₂, each have a shift that is fitted to measured formation enthalpies.", "The formation energy leaves out zero-point energy, which matters with so much hydrogen.", "A label such as H1 counts that element's sites, in the structure's order.", "The formation energy is relative to bcc K, Co's fitted energy, H₂ molecules, graphite and O₂'s fitted energy.", "Our list of phases has no other structure of this formula, so none was compared.", "In our tests on oxides, the gap in r²SCAN with a U missed measured ones by 0.5 eV on average, and was about as often too wide as too narrow.", "r²SCAN+U+rVV10 can choose the wrong magnetic order, or give one to a crystal that really has none."], "caution": "Some of these results are doubtful; see the notes after them.", "values": {"formation_energy_eV_per_atom": -1.297, "energy_above_hull_meV_per_atom": 39, "band_gap_eV": 3.44, "gap_is_direct": true, "least_direct_gap_eV": 3.44, "density_g_per_cm3": 2.13, "volume_Å3_per_atom": 9.97, "magnetic_order": "ferromagnetic", "kind_of_order_is_decided_in_this_method": false, "net_moment_μB_per_formula_unit": 3.0, "dimensions_of_bonding": 3, "is_polar": false, "nearest_neighbours_Å": {"H–O": 0.97, "C–O": 1.24, "Co–O": 2.06, "K–O": 2.74}, "neighbours": {"K": "9 O at 2.74 to 3.35 Å [2 more O at 3.97 to 4.02 Å]", "Co": "6 O (2 at 2.06 and 4 at 2.10 Å) [CoO₆ octahedron, angles 80 to 100°]", "H1, H2, H3 and H5": "1 O at 0.97 to 0.98 Å, facing 1 O at 1.77 to 1.92 Å (O–H···O 155 to 174°)", "H4 and H6": "1 O at 0.99 to 1.00 Å, facing 1 O at 1.66 to 1.69 Å (O–H···O 170 to 175°)", "C1 and C2": "2 O at 1.24 to 1.27 Å (125 to 126° apart) and 1 C at 1.55 Å", "O1": "2 H at 0.97 and 0.98 Å (106° apart) and 2 K at 2.74 and 3.35 Å (K–O–K 145°)", "O2": "1 C at 1.26 Å and 1 Co at 2.06 Å (C–O–Co 115°)", "O3": "1 C at 1.27 Å, 1 Co at 2.10 Å (C–O–Co 114°) and 1 K at 3.02 Å", "O4": "2 H at 0.98 and 1.00 Å (104° apart), 1 Co at 2.10 Å and 1 K at 2.83 Å", "O5 and O6": "1 C at 1.24 to 1.25 Å and 2 K at 2.77 to 3.05 Å", "O7": "2 H at 0.98 and 0.99 Å (107° apart) and 1 K at 2.86 Å"}, "shortest_distances_of_other_pairs_Å": {"K–C": 3.38, "K–K": 3.88}, "lowest_mixture_of_other_formulas": [{"formula": "H2O", "space_group": "R-3", "share_of_atoms": 0.455, "formation_energy_eV_per_atom": -1.085, "structure_is_from": "the Materials Project"}, {"formula": "KHCO3", "space_group": "P-1", "share_of_atoms": 0.364, "formation_energy_eV_per_atom": -1.69, "structure_is_from": "the Materials Project"}, {"formula": "CoCO3", "space_group": "R-3c", "share_of_atoms": 0.151, "formation_energy_eV_per_atom": -1.506, "structure_is_from": "the Materials Project"}, {"formula": "C", "share_of_atoms": 0.03}], "energy_above_that_mixture_meV_per_atom": 39}, "structure": {"cell": {"a": 8.613, "b": 6.666, "c": 13.172, "beta": 119.54}, "sites": [["K", "4e", 0.3141, 0.1598, 0.3769], ["Co", "2a", 0, 0, 0], ["H", "4e", 0.0665, 0.5074, 0.2719], ["H", "4e", 0.0605, 0.5706, 0.156], ["H", "4e", 0.2234, 0.2132, 0.618], ["H", "4e", 0.3307, 0.0866, 0.1487], ["H", "4e", 0.4083, 0.4981, 0.2362], ["H", "4e", 0.4224, 0.5862, 0.3519], ["C", "4e", 0.2315, 0.6689, 0.0435], ["C", "4e", 0.2568, 0.6952, 0.4571], ["O", "4e", 0.0077, 0.0211, 0.6885], ["O", "4e", 0.1191, 0.7289, 0.072], ["O", "4e", 0.1653, 0.5352, 0.4262], ["O", "4e", 0.2178, 0.147, 0.1379], ["O", "4e", 0.3234, 0.5131, 0.0805], ["O", "4e", 0.365, 0.7493, 0.4258], ["O", "4e", 0.4745, 0.0136, 0.8213]], "relaxed_in": "r²SCAN+U+rVV10 (U = 2.3 eV on Co)", "before_relaxation": {"source": "a calculated one from the Materials Project", "space_group": "P2_1/c", "cell": {"a": 8.737, "b": 6.877, "c": 13.64, "beta": 116.54}, "sites": [["K", "4e", 0.3243, 0.1513, 0.3871], ["Co", "2a", 0, 0, 0], ["H", "4e", 0.0579, 0.5133, 0.2688], ["H", "4e", 0.0608, 0.5806, 0.1592], ["H", "4e", 0.1943, 0.2149, 0.6242], ["H", "4e", 0.3168, 0.1013, 0.1506], ["H", "4e", 0.4149, 0.5114, 0.2358], ["H", "4e", 0.4257, 0.5844, 0.3494], ["C", "4e", 0.2284, 0.684, 0.0435], ["C", "4e", 0.2563, 0.6835, 0.4595], ["O", "4e", 0.0033, 0.0077, 0.6893], ["O", "4e", 0.11, 0.7377, 0.0685], ["O", "4e", 0.1647, 0.5289, 0.4289], ["O", "4e", 0.2009, 0.1453, 0.1398], ["O", "4e", 0.3219, 0.5367, 0.0812], ["O", "4e", 0.3661, 0.7343, 0.429], ["O", "4e", 0.4815, 0.0023, 0.8159]]}}, "notes_on_the_results": {"notes": ["DFT reaches this structure both by itself and after a learned potential has taken the relaxation's first steps. No distortion of lower symmetry was looked for, except any that an order of spins or orbitals brings, so the crystal may be unstable against one.", "The lowest orders that were compared lie within 1 meV per magnetic atom of each other, so in this method the crystal would order only below about 10 K, if at all, unless other pairs of spins couple more strongly.", "The relaxed crystal is itself among the listed phases, one from the Materials Project, and the Materials Project or the COD lists a sample in its space group.", "The magnetic order is undecided, since the lowest states are too close to rank with confidence.", "Occupations of the d shells' natural orbitals, out of 1 for each spin, with U = 2.3 eV on Co: Co, majority 1.00 × 5 and minority 0.99 × 2, 0.12, 0.11, 0.02.", "The electrons with a U may settle in several states, and this is the lowest that a search found in this cell.", "The band gap is direct, at the zone-boundary point k = (0.5, 0.5, −0.5). Both edges of the gap belong to the majority spin. The valence bands are as high at the zone-boundary point k = (0.5, 0.5, 0), to within 0.01 eV. Here k is in the reciprocal axes of the conventional cell."]}, "run_times": {"relaxation_and_ground_state": ["The learned potential PET-OMat, first guess at the structure, which DFT may not use (66 atoms): 20 s on 4 vCPUs (AMD EPYC).", "r²SCAN+U+rVV10 single point, 29 runs: from 10 s (66 atoms, 18 k-points, light settings) to 4.0 min (132 atoms, 36 k-points, spin-polarised) on 16 vCPUs (AMD EPYC), summing to 22 min.", "r²SCAN+U+rVV10 search for the lowest filling of the orbitals, 3 runs (66 atoms, 9 k-points, spin-polarised, light settings): 47 s to 4.4 min each on 16 vCPUs (AMD EPYC), summing to 7.5 min.", "r²SCAN+U+rVV10 relaxation, 5 runs (spin-polarised): from 25 s (66 atoms, 12 k-points, 2 steps) to 89 s (132 atoms, 9 k-points, 9 steps) on 16 vCPUs, summing to 4.7 min.", "r²SCAN+U+rVV10 single point with band energies, 2 runs (66 atoms, 72 k-points, spin-polarised): 73 s (bands at 47 k-points) and 76 s (bands at 41 k-points) on 16 vCPUs (AMD EPYC).", "Together these used 9.7 vCPU-hours."]}}